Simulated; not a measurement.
{"formula": "LaGaO3", "space_group": "Pnma", "property": "relaxed structure and ground state", "method": {"name": "optB86b-vdW", "program": "VASP 6.6.1", "in_general": "The crystal is relaxed with density functional theory in VASP, a plane-wave PAW code, using optB86b-vdW, a nonlocal van der Waals functional, with spin. DFT starts from a learned potential's guess (PET-MAD or PET-OMat) where that lies near the starting structure, and from the starting structure too where the guess goes far. A few collinear magnetic orders are tried wherever a moment survives, and the relaxation keeps the starting symmetry unless such an order lowers it. All this is at 0 K, for perfectly ordered crystals, without zero-point energy, spin–orbit coupling or a Hubbard U. VASP gives the energies, forces and stresses, and our own optimiser moves the atoms and the cell, with the stress corrected for the finite cutoff."}, "values": {"volume_Å3_per_atom": 11.97, "density_g_per_cm3": 7.12, "formation_energy_eV_per_atom": -2.875, "band_gap_eV": 3.57, "least_direct_gap_eV": 3.67, "magnetic_order": "none"}, "structure": {"cell": {"a": 5.53, "b": 7.82, "c": 5.534}, "sites": [["La", "4c", 0.0289, 0.25, 0.4937], ["Ga", "4a", 0, 0, 0], ["O", "4c", -0.0122, 0.25, 0.9271], ["O", "8d", 0.2179, 0.5391, 0.7186]], "relaxed_in": "optB86b-vdW", "starting_structure": "a measured one from the Crystallography Open Database", "before_relaxation": {"space_group": "Pnma", "cell": {"a": 5.49, "b": 7.771, "c": 5.523}, "sites": [["La", "4c", 0.0175, 0.25, 0.4964], ["Ga", "4a", 0, 0, 0], ["O", "4c", 0.005, 0.25, 0.9335], ["O", "8d", 0.219, 0.5371, 0.72]]}}, "measured": ["Measured at an unlisted temperature: a = 5.490 Å, b = 7.771 Å and c = 5.523 Å (Vasylechko et al., Materials Research Bulletin 35, 333, 2000; COD 1526869). The relaxed volume is 1.6% larger. In the measured cell, the relaxed fractional coordinates put every atom within 0.11 Å of its measured place."], "notes_on_the_results": {"notes": ["Relaxed LaGaO₃: space group Pnma, 20 atoms in the primitive cell, 11.97 Å³ per atom, 7.12 g/cm³", "Neighbours: La has 9 O at 2.41 to 3.02 Å [1 more O at 3.14 Å]. Ga has 6 O (2 at 1.99 and 4 at 2.00 Å) [GaO₆ octahedron]. O1 has 2 Ga at 2.00 Å (156° apart) and 3 La (1 at 2.41, 1 at 2.58 and 1 at 3.02 Å). O2 has 2 Ga at 1.99 and 2.00 Å (157° apart) and 3 La (1 at 2.44, 1 at 2.65 and 1 at 2.78 Å). The shortest La–Ga distance is 3.26 Å, La–La 3.86 Å and Ga–Ga 3.91 Å.", "Formation energy: −2.875 eV per atom, from double hcp La (space group P6_3/mmc), α-Ga (space group Cmce) and O₂ molecules.", "Magnetism: no moments survive from a start with parallel spins.", "Band gap (optB86b-vdW): 3.57 eV, indirect, from the zone-boundary point k = (0.5, 0, 0.5) to Γ. The least direct gap is 3.67 eV, at Γ. Here k is in the reciprocal axes of the conventional cell."]}, "run_times": {"this_calculation": ["VASP, optB86b-vdW single point, 2 runs (20 atoms): 82 s (24 k-points, spin-polarised, light settings) and 2.2 min (96 k-points) on 32 vCPUs (Intel Xeon).", "The learned potential PET-OMat, finite-difference Hessian to precondition DFT's relaxation (20 atoms): 13 s on 4 vCPUs (Intel Xeon).", "VASP, optB86b-vdW relaxation (20 atoms, 24 k-points, 6 steps): 6.8 min on 32 vCPUs (AMD EPYC).", "VASP, optB86b-vdW single point with band energies (20 atoms, 36 k-points, bands at 89 k-points): 5.6 min on 32 vCPUs (Intel Xeon).", "Together these used 8.6 vCPU-hours."]}}